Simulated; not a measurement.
{"material": "amorphous Er₀.₆La₀.₄O₁.₅ on 4H-SiC", "family": "amorphous insulators on GaN and silicon carbide", "design": {"channel": "4H-SiC", "host": "Er", "guest": "La", "share": 0.4, "nitrogen": 0}, "what": "one cell of amorphous Er₀.₆La₀.₄O₁.₅", "formula": "Er23La15O57", "method": "Quenched from the melt with the learned potential PET-MAD, which also gave the vibrations, and relaxed with its cell in r²SCAN (our DFT code). The gap with vibrations is from one snapshot, so its difference from the gap at rest is noisy. A gap is at Γ. It passes over one filled level for every 20 anions, and up to as many empty ones that are spread over fewer than ten atoms. The optical permittivity is from r²SCAN in VASP.", "check_against_measurements": {"summary": "Barriers for holes were compared with 18 photoemission values from three groups, mostly of simple oxides on GaN. A change of insulator within one group's values was 0.63 eV off, against 1.03 eV for predicting no change, but among the metal oxides alone it was hardly better than predicting no change. Barriers for electrons failed the same check (1.6 eV off, no better than no change), and oxynitrides, the interface's own dipole and the other properties are unchecked.", "properties": {"barrier for holes": {"bar": "missed, with an error in a change of 0.63 eV, where 0.5 was allowed and predicting no change gives 1.03", "least_change_taken_as_resolved": "0.65 eV"}}, "failed": {"barrier for electrons": "an error in a change of 1.63 eV, against a bar of 0.50 and 1.60 for predicting no change"}}, "known_limit": "Against 12 measured cases on GaN and SiC, ten of this method's conduction edges were within about 0.8 eV, as often high as low. MgO's was about 3 eV too low, and that of an oxide of Al and Ti 1.5 eV too high. So a change in the barrier for electrons between insulators was no better than predicting none. Where our DFT code holds a lanthanide's 4f shell in the core, it uses pslibrary's PAW files with an added f projector. That projector was set by agreement with VASP, so a repeat in VASP isn't wholly independent.", "caveats": ["The learned potential treated Er as Y. DFT has Er with its 4f shell in the core, so the edges leave out any 4f levels.", "By our own rule, a cell is partly crystallised if its cations' strongest Bragg peak is over half a perfect crystal's. Glassy ones have 0.15 to 0.4 of it, and some lie between.", "The hybrid's gaps of these glasses can miss those of real films by about 2 eV either way. Silica's is 9.9 eV against a measured 8.9 (Afanas'ev and Stesmans, 2000), and MgO's barriers on GaN are 2.3 eV for holes and 0.1 for electrons, against a measured 1.2 and 2.8 (Supardan and colleagues, 2019)."], "quench_ps": 13.8, "partly_crystallised": false, "density_g_cm3": 7.326, "optical_permittivity_zz": 3.829, "gap_ev": {"r2scan": 3.606, "hse06": 4.581, "dielectric_dependent_pbe0": 5.414, "dielectric_dependent_pbe0_with_vibrations": 5.211}, "cations": {"Er": {"anions_around": 5.87, "median_bond_angstrom": 2.236}, "La": {"anions_around": 6.267, "median_bond_angstrom": 2.453}}, "largest_force_left_ev_angstrom": 0.037, "structure_from_learned_potential": {"lattice_angstrom": [[11.695, 0.0, 0.0], [0.0, 11.695, 0.0], [0.0, 0.0, 11.695]], "sites_fractional": [["Er", 0.3241, 0.4215, 0.2776], ["O", 0.7309, 0.0413, 0.7373], ["Er", 0.6699, 0.6695, 0.3128], ["Er", 0.1564, 0.3633, 0.7779], ["O", 0.186, 0.0902, 0.3974], ["Er", 0.1905, 0.7927, 0.9397], ["Er", 0.1234, 0.213, 0.5205], ["O", 0.1791, 0.4016, 0.1549], ["O", 0.8118, 0.4498, 0.929], ["La", 0.6889, 0.4308, 0.768], ["O", 0.1033, 0.7269, 0.768], ["O", 0.5118, 0.4568, 0.6559], ["O", 0.0353, 0.1787, 0.1321], ["Er", 0.3655, 0.3567, 0.5691], ["O", 0.5704, 0.0917, 0.3409], ["Er", 0.3723, 0.858, 0.6712], ["O", 0.6987, 0.5408, 0.4443], ["Er", 0.2052, 0.2306, 0.0864], ["O", 0.4527, 0.4581, 0.4203], ["O", 0.1924, 0.6956, 0.346], ["O", 0.3737, 0.2624, 0.1937], ["La", 0.0185, 0.6421, 0.2351], ["O", 0.3616, 0.9225, 0.3182], ["La", 0.1831, 0.0813, 0.8222], ["Er", 0.9125, 0.4223, 0.5426], ["La", 0.8255, 0.6914, 0.5581], ["O", 0.7985, 0.7192, 0.9304], ["La", 0.4664, 0.2833, 0.9744], ["O", 0.0163, 0.8739, 0.2312], ["O", 0.0636, 0.4664, 0.906], ["O", 0.2538, 0.2287, 0.6709], ["La", 0.8739, 0.1598, 0.6608], ["O", 0.8378, 0.721, 0.2409], ["O", 0.5731, 0.1112, 0.0373], ["Er", 0.5258, 0.6075, 0.5376], ["O", 0.5373, 0.4967, 0.9163], ["O", 0.3299, 0.1381, 0.9659], ["O", 0.7997, 0.9739, 0.0247], ["La", 0.55, 0.1042, 0.6744], ["La", 0.3781, 0.1325, 0.3604], ["O", 0.3637, 0.5689, 0.1579], ["O", 0.7168, 0.2947, 0.268], ["Er", 0.8504, 0.8938, 0.3361], ["O", 0.2509, 0.4819, 0.6646], ["O", 0.3811, 0.6757, 0.6378], ["Er", 0.91, 0.2548, 0.2555], ["O", 0.6428, 0.6874, 0.6636], ["O", 0.7516, 0.3126, 0.5931], ["La", 0.7316, 0.4387, 0.1049], ["O", 0.3205, 0.6451, 0.9132], ["O", 0.8501, 0.5306, 0.6884], ["O", 0.5114, 0.9462, 0.787], ["Er", 0.7328, 0.7992, 0.0795], ["O", 0.3443, 0.8094, 0.076], ["O", 0.2889, 0.9129, 0.8306], ["O", 0.0519, 0.063, 0.6548], ["O", 0.1144, 0.2378, 0.9186], ["Er", 0.7314, 0.1252, 0.921], ["O", 0.4671, 0.9659, 0.5519], ["Er", 0.3475, 0.7415, 0.2523], ["O", 0.6346, 0.6223, 0.1381], ["O", 0.858, 0.067, 0.2628], ["O", 0.7965, 0.2313, 0.0655], ["O", 0.8716, 0.2189, 0.838], ["Er", 0.2107, 0.5215, 0.0176], ["La", 0.4425, 0.9583, 0.9797], ["O", 0.4962, 0.7175, 0.3706], ["Er", 0.4818, 0.6469, 0.0246], ["La", 0.1769, 0.6398, 0.5631], ["O", 0.9123, 0.4323, 0.1655], ["Er", 0.3923, 0.5363, 0.7846], ["O", 0.3102, 0.3978, 0.8998], ["Er", 0.0335, 0.8749, 0.6644], ["Er", 0.9491, 0.3205, 0.9766], ["O", 0.4841, 0.223, 0.5226], ["O", 0.2032, 0.8418, 0.5747], ["Er", 0.9734, 0.0031, 0.0965], ["O", 0.8737, 0.7956, 0.7144], ["O", 0.5764, 0.8044, 0.9752], ["O", 0.0863, 0.9543, 0.955], ["O", 0.0219, 0.3244, 0.6511], ["O", 0.7108, 0.8123, 0.4419], ["O", 0.9639, 0.2746, 0.4313], ["La", 0.1511, 0.905, 0.3855], ["O", 0.9668, 0.8544, 0.4862], ["O", 0.6675, 0.899, 0.2322], ["O", 0.5955, 0.2436, 0.8302], ["Er", 0.5466, 0.9085, 0.3902], ["La", 0.6276, 0.3378, 0.4342], ["Er", 0.6829, 0.099, 0.1942], ["O", 0.9981, 0.5785, 0.4818], ["La", 0.6896, 0.8287, 0.7938], ["O", 0.0951, 0.6678, 0.0567], ["O", 0.2525, 0.3205, 0.426], ["La", 0.9392, 0.6203, 0.8508]]}, "structure_after_r2scan": {"lattice_angstrom": [[11.742, -0.064, -0.256], [-0.064, 11.579, 0.244], [-0.256, 0.244, 11.419]], "sites_fractional": [["Er", 0.318, 0.4211, 0.2793], ["O", 0.7323, 0.0405, 0.7408], ["Er", 0.6656, 0.6751, 0.3169], ["Er", 0.1566, 0.3661, 0.7769], ["O", 0.1879, 0.0887, 0.4046], ["Er", 0.193, 0.7936, 0.9408], ["Er", 0.1228, 0.212, 0.5198], ["O", 0.1754, 0.4002, 0.1515], ["O", 0.8177, 0.4548, 0.9275], ["La", 0.6973, 0.4298, 0.7584], ["O", 0.1043, 0.7288, 0.7727], ["O", 0.5072, 0.4551, 0.6636], ["O", 0.036, 0.182, 0.1326], ["Er", 0.363, 0.3589, 0.5713], ["O", 0.5751, 0.0936, 0.346], ["Er", 0.3706, 0.8599, 0.6694], ["O", 0.6922, 0.5417, 0.4482], ["Er", 0.2045, 0.2334, 0.0849], ["O", 0.446, 0.4645, 0.4238], ["O", 0.1954, 0.6896, 0.3471], ["O", 0.3735, 0.2687, 0.1983], ["La", 0.0096, 0.6242, 0.2398], ["O", 0.3598, 0.9211, 0.3103], ["La", 0.1854, 0.0829, 0.8239], ["Er", 0.9133, 0.4172, 0.5341], ["La", 0.8304, 0.6868, 0.5585], ["O", 0.8005, 0.719, 0.9418], ["La", 0.4677, 0.283, 0.9798], ["O", 0.0072, 0.8822, 0.2263], ["O", 0.0656, 0.4643, 0.9006], ["O", 0.2538, 0.2316, 0.6749], ["La", 0.8742, 0.1567, 0.6568], ["O", 0.8334, 0.7208, 0.2493], ["O", 0.578, 0.1111, 0.0385], ["Er", 0.5262, 0.6059, 0.5428], ["O", 0.5356, 0.4946, 0.9333], ["O", 0.3281, 0.1362, 0.9762], ["O", 0.8001, 0.9726, 0.0187], ["La", 0.5527, 0.1056, 0.6708], ["La", 0.3777, 0.1263, 0.3663], ["O", 0.3589, 0.5706, 0.1605], ["O", 0.7157, 0.2961, 0.2601], ["Er", 0.8521, 0.8926, 0.334], ["O", 0.2551, 0.4837, 0.6649], ["O", 0.3916, 0.6802, 0.642], ["Er", 0.9101, 0.254, 0.2508], ["O", 0.6551, 0.6659, 0.6728], ["O", 0.7506, 0.3115, 0.5841], ["La", 0.7318, 0.4501, 0.0996], ["O", 0.3213, 0.6458, 0.9097], ["O", 0.8668, 0.5222, 0.6824], ["O", 0.5105, 0.9436, 0.7832], ["Er", 0.7323, 0.8018, 0.0823], ["O", 0.3479, 0.8057, 0.075], ["O", 0.2882, 0.9135, 0.8265], ["O", 0.0514, 0.0613, 0.6523], ["O", 0.1096, 0.2362, 0.9157], ["Er", 0.7296, 0.1299, 0.921], ["O", 0.4623, 0.9669, 0.543], ["Er", 0.3463, 0.738, 0.2549], ["O", 0.6316, 0.6218, 0.1451], ["O", 0.8568, 0.0685, 0.2654], ["O", 0.8049, 0.2311, 0.0649], ["O", 0.8611, 0.231, 0.8319], ["Er", 0.2103, 0.524, 0.0148], ["La", 0.447, 0.9566, 0.9795], ["O", 0.4972, 0.7203, 0.3718], ["Er", 0.4776, 0.6471, 0.0304], ["La", 0.1752, 0.639, 0.5575], ["O", 0.9129, 0.4446, 0.1819], ["Er", 0.3957, 0.5356, 0.79], ["O", 0.3068, 0.3979, 0.906], ["Er", 0.0382, 0.8736, 0.6608], ["Er", 0.949, 0.3191, 0.9692], ["O", 0.4775, 0.2287, 0.5195], ["O", 0.2031, 0.8409, 0.5728], ["Er", 0.972, 0.0081, 0.0882], ["O", 0.8772, 0.7985, 0.7139], ["O", 0.577, 0.8006, 0.9755], ["O", 0.0892, 0.9527, 0.9595], ["O", 0.026, 0.3219, 0.6468], ["O", 0.7105, 0.8169, 0.4464], ["O", 0.9575, 0.2641, 0.4335], ["La", 0.1514, 0.904, 0.3752], ["O", 0.9715, 0.8467, 0.4833], ["O", 0.6647, 0.9018, 0.2307], ["O", 0.5938, 0.2434, 0.8283], ["Er", 0.5484, 0.9086, 0.3891], ["La", 0.6209, 0.3402, 0.4235], ["Er", 0.6831, 0.1021, 0.2002], ["O", 0.9969, 0.5718, 0.4622], ["La", 0.6933, 0.8249, 0.7928], ["O", 0.094, 0.6635, 0.0495], ["O", 0.2425, 0.3283, 0.4288], ["La", 0.9439, 0.6257, 0.8596]]}, "run_times": ["r²SCAN and HSE06 on the channel's crystal in our DFT code (8 atoms): 8 s on 16 vCPUs (Intel Xeon).", "melt, quench and vibrations of the glass with PET-MAD, 6 runs (95 atoms): 1,516 to 1,742 s each on 4 vCPUs (AMD EPYC).", "r²SCAN relaxation of the glass in our DFT code, 6 runs (95 atoms): 236 to 958 s each on 16 vCPUs (Intel Xeon).", "levels of the glass in our DFT code, once with HSE06 and twice with dielectric-dependent PBE0, 6 runs (95 atoms): 348 to 632 s each on 16 vCPUs (Intel Xeon).", "melt and quench of the insulator on the channel with PET-MAD, 10 runs (270 atoms): 1,039 to 1,604 s each on 16 vCPUs (AMD EPYC).", "r²SCAN relaxation of the stack in our DFT code, 10 runs (366 atoms): 341 to 584 s each on 16 vCPUs (Intel Xeon)."]}